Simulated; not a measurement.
{"formula": "Pd6GeAs2", "space_group": "P-62m", "property": "optical response and colour of a metal", "method": {"name": "r²SCAN", "program": "dft", "known_error": "In our tests on 21 metals, its reflectance near 633 nm missed the measured one by 4 percentage points in the median, but by 19 to 28 in copper, TiN and AuAl₂, and in an earlier test by 38 in VN."}, "notes": ["The spectrum is that of independent particles, without local fields or spin–orbit coupling. The free electrons' damping isn't calculated, but taken as 0.1 eV. The transitions between bands are smeared by 0.1 eV, and their lifetimes, which would smooth peaks and dips, are left out.", "A reflectance is a flat surface's at normal incidence, and the colour is that of its mirror reflection in daylight. They and ε are means over polarisations. The film is free-standing and has that mean ε, and the sunlight is AM1.5G. The sphere is far smaller than the wavelength, and a value for a range is a mean over photon energy. The dip is the lowest clear local minimum from 390 to 750 nm, and its place is only rough.", "The lowest plasmon is taken as the first energy at which ε₁ rises through zero with an ε₂ under 2, or under 5 if that zero is sharp. The strongest peak of energy loss can lie far higher. Over 8 eV ε₁ often grazes zero, so the plasmon can be many eV wide, and another zero could have counted. Its energy hasn't been tested against measurement."], "values": {"unscreened_plasma_energy_of_free_electrons_eV": 4.1, "least_unscreened_plasma_energy_over_polarisations_eV": 3.91, "polarisation_of_plasmon_and_onset": "none, as they are those of the mean ε", "lowest_plasmon_eV": 16.34, "interband_onset_eV": null, "reflectance_percent": {"450 nm": 53, "550 nm": 58, "633 nm": 59, "650 nm": 58}, "permittivity_at_633_nm": {"ε1": -0.52, "ε2": 28}, "dip_in_reflectance": {"wavelength_nm": 720, "reflectance_percent": 54}, "interband_ε2": {"0.5 eV": 34, "0.75 eV": 42, "1 eV": 33, "1.25 eV": 29, "1.5 eV": 27, "2 eV": 27, "3 eV": 13, "5 eV": 6.9}, "plasmonic_quality_−ε1/ε2_at_633_nm": 0.02, "colour_CIELAB": {"L*": 81, "a*": 1, "b*": 5, "C*": 5}, "sunlight_absorbed_by_an_opaque_piece_percent": 42, "daylight_through_a_10_nm_film_percent": 21, "width_of_hyperbolic_range_eV": 0.0, "absorption_of_a_small_sphere_in_water_um2_per_um3": {"400 to 700 nm": 16, "700 to 1350 nm": 5.0}, "mean_interband_ε2_from_800_to_2500_nm": 32}, "structure": {"cell": {"a": 6.679, "c": 3.581}, "sites": [["Pd", "3f", 0.391, 0, 0], ["Pd", "3g", 0.7349, 0, 0.5], ["Ge", "1a", 0, 0, 0], ["As", "2d", "1/3", "2/3", 0.5]], "relaxed_in": "r²SCAN", "starting_structure": "a guess, made by putting other elements into another crystal's structure, and relaxing or resizing it with learned potentials"}, "ground_state": {"method": "r²SCAN", "program": "dft", "energy_above_hull_meV_per_atom": 0, "magnetic_order": "none"}, "notes_on_the_results": {"notes": ["The free electrons' plasma energy is 4.10 eV (4.2 across c and 3.9 along c). The mean ε₁ first rises through zero at 0.66 eV, but with an ε₂ of 36 that is too damped to count as a plasmon. The lowest zero that is sharp, or has little loss, is the plasmon at 16.34 eV.", "Up to 8 eV, the mean ε₂ of the transitions between bands has a local peak of 45 at 0.8 eV. It is already over 1 at 0.3 eV, the lowest energy that is looked at, so no onset is given. A clear window, in which it stays under 1 just above the plasmon, is looked for only where the plasmon lies under 5 eV.", "At 633 nm, by axis, ε is 0.40 + 29i across c and −2.3 + 24i along c.", "The absorption of a small sphere of it in water has no strong, clear peak between 0.5 and 5 eV, but rises to 69 μm² per μm³ by 5 eV. The sphere's plasmon needs ε₁ near −3.5 and a small ε₂.", "From 5.51 eV to 6.53 eV, ε₁ is negative for one polarisation and positive for another, and that is the widest of several such stretches. But to count as hyperbolic it has to be larger in size than ε₂ in both, and no such range is 0.05 eV wide. Within that stretch it comes nearest at 6.04 eV, where ε is −0.80 + 5.7i across c and 0.55 + 5.1i along c."]}, "run_times": {"this_property": ["r²SCAN single point with independent-particle optics (9 atoms, 588 k-points, 151 bands, k·p interpolation between the k-points): 2.3 min on 4 vCPUs (AMD EPYC)."]}}